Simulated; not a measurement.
{"formula": "MnGa2Br2Cl6", "space_group": "C2/m", "property": "band gap", "method": {"name": "HSE06, without phonons or spin–orbit coupling", "program": "dft"}, "notes": ["Whether the gap is direct is judged in the zone of the magnetic cell, which is twice as large as the crystal's primitive cell and folds its bands.", "Excitations within a partly filled d shell can absorb light far below this gap.", "The remaining notes are on the crystal's structure and ground state.", "r²SCAN+U+rVV10 can choose the wrong magnetic order, or give one to a crystal that really has none."], "caution": "The crystal's structure or ground state is in some doubt; see the notes after the results.", "structure": {"cell": {"a": 12.009, "b": 8.458, "c": 5.953, "beta": 94.5}, "sites": [["Mn", "2a", 0, 0, 0], ["Ga", "4i", 0.1959, 0, 0.6346], ["Br", "4i", 0.3796, 0, 0.7546], ["Cl", "4i", 0.1806, 0, 0.2624], ["Cl", "8j", 0.0973, 0.199, 0.7608]], "relaxed_in": "r²SCAN+U+rVV10 (U = 1.7 eV on Mn)", "starting_structure": "a calculated one from the Open Quantum Materials Database"}, "values": {"band_gap_eV": 4.76, "gap_type": "direct", "least_direct_gap_eV": 4.76, "sizes_of_the_largest_moments_within_atomic_spheres_μB": {"Mn": 4.51}}, "ground_state": {"method": "r²SCAN+U+rVV10", "program": "dft", "energy_above_hull_meV_per_atom": 1, "band_gap_eV": 3.92, "magnetic_order": "antiferromagnetic", "kind_of_order_is_decided_in_this_method": false}, "notes_on_the_results": {"notes": ["The remaining notes are on the crystal's structure and ground state.", "The magnetic order is undecided, since the lowest states are too close to rank with confidence.", "The gap depends on the order: in r²SCAN+U+rVV10 and on the same k-points, another state, with a net moment of 5.0 μB per formula unit, has a gap that is 0.09 eV narrower."], "on_the_method": {"known_error": "We have no test on such salts of divalent manganese, and in our tests on ten ionic halides without moments, to which it gave 4 to 6 eV, HSE06 was 1.1 to 2.6 eV narrower than the measured band gap."}}, "run_times": {"this_property": ["HSE06 single point with band energies (22 atoms, 16 k-points, bands at 3 k-points, spin-polarised): 38 s on 32 vCPUs (Intel Xeon)."]}}